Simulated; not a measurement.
{"formula": "Na3TbBi2S6", "space_group": "C2/m", "property": "relaxed structure and formation energy", "method": {"name": "r²SCAN", "program": "Our DFT code, and our DFT code for spin–orbit coupling", "known_error": "On compounds of trivalent lanthanides with 4f in the core in our tests, it missed measured volumes by 1.5% and five formation enthalpies by 0.1 eV per atom on average. Its competing phases and elements may have used any of our builds. Put on one zero, their energies agreed within 0.13 meV per atom in nine of ten, but about one magnetic run in fifty ended in another state."}, "notes": ["A learned potential took the relaxation's first steps, and DFT finished it. No distortion of lower symmetry was looked for, except any that an order of spins or orbitals brings, so the crystal may be unstable against one.", "The values with spin–orbit coupling rest on a further run, with no atom moved. All the others leave it out. In our tests on four compounds of Pb, formation energies lay 0.12 eV per atom below measured enthalpies on average without the coupling, and 0.03 below with it.", "The hull is built from a list of measured and predicted phases of these elements, in the same method. Most of those were relaxed by a learned potential and then loosely by DFT, which in a few left the potential's cell as it was.", "A label such as Na1 counts that element's sites, in the structure's order.", "Our list of phases has no other structure of this formula, so none was compared.", "Tb is calculated as trivalent, with its 4f electrons held in the core, so their moment and levels are left out. Its PAW file is pslibrary's, regenerated with an added f projector that was set by agreement with VASP.", "Without spin–orbit coupling, the gap in r²SCAN of a compound of Pb, Bi or Po can be far wider than the real one, as it is in PbTe and Bi₂Te₃.", "With spin–orbit coupling a gap in r²SCAN is usually too narrow, so it needn't be nearer the real one than the gap without."], "structure": {"cell": {"a": 6.99, "b": 12.109, "c": 7.074, "beta": 109.23}, "sites": [["Na", "2a", 0, 0, 0], ["Na", "4g", 0, 0.3294, 0], ["Tb", "2d", 0, 0.5, 0.5], ["Bi", "4h", 0, 0.1662, 0.5], ["S", "4i", 0.2512, 0, 0.7351], ["S", "8j", 0.2418, 0.3365, 0.7347]], "relaxed_in": "r²SCAN", "before_relaxation": {"source": "a calculated one from the Alexandria database", "space_group": "C2/m", "cell": {"a": 7.024, "b": 12.172, "c": 7.141, "beta": 109.16}, "sites": [["Na", "2a", 0, 0, 0], ["Na", "4g", 0, 0.3287, 0], ["Tb", "2d", 0, 0.5, 0.5], ["Bi", "4h", 0, 0.1661, 0.5], ["S", "4i", 0.2512, 0, 0.7335], ["S", "8j", 0.241, 0.3367, 0.7331]]}}, "values": {"formation_energy_eV_per_atom": -1.299, "energy_above_hull_meV_per_atom": 0, "band_gap_eV": 2.47, "gap_is_direct": false, "least_direct_gap_eV": 2.64, "density_g_per_cm3": 4.92, "volume_Å3_per_atom": 23.56, "magnetic_order_without_4f_moments": "none", "formation_energy_with_spin_orbit_eV_per_atom": -1.237, "band_gap_with_spin_orbit_eV": 1.82, "least_direct_gap_with_spin_orbit_eV": 2.0, "dimensions_of_bonding": 3, "is_polar": false, "nearest_neighbours_Å": {"Tb–S": 2.77, "Bi–S": 2.82, "Na–S": 2.91}, "neighbours": {"Na1": "6 S (4 at 2.91 and 2 at 2.96 Å) [NaS₆ octahedron, angles 86 to 94°]", "Na2": "6 S (2 at 2.91, 2 at 2.93 and 2 at 2.94 Å) [NaS₆ octahedron, angles 85 to 94°]", "Tb": "6 S at 2.77 Å [TbS₆ octahedron]", "Bi": "6 S (2 at 2.82 and 4 at 2.83 Å) [BiS₆ octahedron]", "S1": "1 Tb at 2.77 Å, 2 Bi at 2.82 Å and 3 Na (2 at 2.94 and 1 at 2.96 Å)", "S2": "1 Tb at 2.77 Å, 2 Bi at 2.83 Å and 3 Na (2 at 2.91 and 1 at 2.93 Å)"}, "shortest_distances_of_other_pairs_Å": {"Na–Na": 3.99}, "lowest_mixture_of_other_formulas": [{"formula": "NaBiS2", "space_group": "R-3m", "share_of_atoms": 0.667, "formation_energy_eV_per_atom": -0.878, "structure_is_from": "the Materials Project"}, {"formula": "NaTbS2", "space_group": "R-3m", "share_of_atoms": 0.333, "formation_energy_eV_per_atom": -2.138, "structure_is_from": "the Materials Project"}], "energy_above_that_mixture_meV_per_atom": -1}, "notes_on_the_results": {"notes": ["Through its 6 S, each Na shares edges with 6 Na, 2 Tb and 4 Bi, and corners with 2 Tb and 4 Bi. Through its 6 S, Tb shares edges with 6 Na and 6 Bi, and corners with 6 Na. Through its 6 S, Bi shares edges with 6 Na, 3 Tb and 3 Bi, and corners with 6 Na.", "The formation energy is relative to bcc Na, hcp Tb (with weak ferromagnetic 5d moments in r²SCAN; another order or stacking of that metal may lie slightly lower), rhombohedral Bi and orthorhombic S₈.", "Formation energies here have false steps from one lanthanide to the next. The energy above the hull mostly cancels these steps. These calculations overstate the lanthanides' contraction. In our r²SCAN tests against measured cells, insulators' volumes were typically 2% too large with Pr or Nd and 1 to 2% too small with Dy to Tm, against 0.5% too large with Y, La or Lu.", "No moments survive from a start with parallel spins.", "The band gap is indirect, from the zone-boundary point k = (0, 1, 0) to a point near k = (0.01, 0, 0.21). The least direct gap lies at a point near k = (0.06, 0, 0.19). Here k is in the reciprocal axes of the conventional cell.", "The earlier builds can't add it with PAW files that hold 4f electrons in the core. The two runs' gaps are 1.82 eV with the coupling and 2.47 eV without it, and the gap that is given adds that change to the ground state's own."]}, "run_times": {"relaxation_and_ground_state": ["The learned potential PET-OMat, first guess at the structure, which DFT may not use (12 atoms): 11 s on 4 vCPUs (AMD EPYC).", "Our DFT code, r²SCAN single point, 2 runs (12 atoms): 26 s (36 k-points, spin-polarised) and 33 s (135 k-points) on 4 vCPUs (Intel Xeon).", "Our DFT code, r²SCAN relaxation (12 atoms, 36 k-points, 6 steps): 35 s on 4 vCPUs (Intel Xeon).", "Our DFT code, r²SCAN single point with band energies (12 atoms, 36 k-points, bands at 66 k-points): 7 s on 16 vCPUs (AMD EPYC).", "Our DFT code, r²SCAN single point with band energies (12 atoms, 36 k-points, bands at 29 k-points): 18 s on 4 vCPUs (Intel Xeon).", "Our DFT code, r²SCAN single point with band energies (12 atoms, 3×3×3 k-mesh, bands at 12 k-points): 15 s on 4 vCPUs (Intel Xeon).", "Our DFT code, r²SCAN+SOC single point with band energies (12 atoms, 3×3×3 k-mesh, bands at 12 k-points, with a search for the band edges over many further k-points): 59 s on 4 vCPUs (Intel Xeon).", "Together these used 15 vCPU-minutes."]}}